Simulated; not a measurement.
{"conductor": "Mo (bcc)", "boundary": "Σ9 (114)[1-10] symmetric tilt boundary", "disorientation_deg": 38.9, "guest": "Cl", "series": ["The resistance that guests add to the Σ9 (114)[1-10] symmetric tilt boundary of Mo (bcc)", "The resistance that Cl adds to conductors' grain boundaries"], "method": "Landauer transmission at zero bias between two semi-infinite perfect crystals, from plane-wave PAW DFT in our DFT code, in r²SCAN, PBEsol and LAK (the meta-GGA of Lebeda, Aschebrock and Kümmel), all on one structure. The junction's potential comes from a slab of 67 atoms, with about 15 Å or more of each crystal, k-points that span 38 Å or more, a Gaussian smearing of 0.1 eV and no search for lower electronic states. The program then solved that slab again with Fermi–Dirac occupations at 300 K, on k-points that it chose for an error of 1% in the resistance (512 inequivalent ones in r²SCAN, where the table of runs counts the first run's). Each crystal's potential comes from a bulk run of its own. The plane waves fade out smoothly around 450 eV in r²SCAN, 390 eV in PBEsol and 570 eV in LAK. The conductance per area, G, is averaged over the electrons' energies at 300 K, with the atoms at rest, and is summed over 1,273 inequivalent k-points in r²SCAN, which the program refined. With G₁ and G₂ the perfect crystals' ballistic conductances, the specific resistance is 1/G − (1/G₁ + 1/G₂)/2, a formula that takes the arriving electrons' directions to be randomised. 1 fΩ m² is 10⁻¹⁵ Ω m². Those sizes and methods are of the cell with 4.75 guests per nm². The clean boundary has the same cutoffs, in its own repeat.", "structure_found_by": "The clean boundary is flat, ordered and at 0 K. 4,079 trials on interatomic potentials, ranked by the learned potential PET-MAD, proposed its forms. r²SCAN relaxed the best in a periodic bicrystal, whose boundaries are about 14 Å apart, and this is the lowest that ended soundly, or the simplest that ties with it. It was then set between two perfect crystals at r²SCAN's lattice, which were held at the offset of that bicrystal's grains, and r²SCAN relaxed the 20 Å between them again, in a slab with about 7 Å or more of each. At 1.19 guests per nm², a learned potential proposed the guest's sites, r²SCAN relaxed 8 of them, and the lowest sound one was taken. Each denser cell starts from that site in a smaller repeat, with no new search, so it needn't be the lowest form at its coverage, and whether it would form wasn't calculated. Every cell was relaxed as a bicrystal with guests at one of its two boundaries, whose grains could part and slide, and then between perfect crystals as the clean one was. The guests are an ordered array, and not a random one. The dilute guest had no moment over 0.1 μB, so no cell has spin.", "tests": "On 15 ordered grain boundaries in 11 conductors, 25 Å of each crystal in the slab changed the resistance by at most 0.5%. Relaxing a region about 10 Å thicker around each of those boundaries changed its resistance by at most 2%. As a second code, SIESTA with TBtrans repeated 200 of our smaller ordered boundaries in PBEsol, on the same structures and by the same formula. Of those, 95 had a guest, and 183 were drawn at random. It gave no result on 2 more. Our DFT code's whole resistance differed from SIESTA's by a median 1.3%, and by at most 20%. In seven null tests, in which the guest was the host's own atom in a shaken supercell, the resistance came within 1.5% of the clean boundary's, and our margin for a real change is twice that. Without the refined run, what the guests add in the main method moved by a median 0.2% of the clean boundary's resistance, and by at most 3%, in 51 cells of 19 cases. A null test at copper's coherent twin was then 3.6% off, so without that run the margin is 7% at a boundary that reflects under a tenth.", "lab_check": "We found no usable measurement of what a known amount of an impurity adds to a boundary's resistance. On elemental metals' clean boundaries this method missed its lab check, as in earlier studies, since real polycrystals resisted up to several times as much.", "the_dilute_site": {"about": "In r²SCAN, PBEsol and RPBE, on r²SCAN's structures, scaled to each method's lattice, at a fixed length and at 0 K. A negative energy favours the boundary over the guest's lowest site in the bulk. In 20 tests, twice the area moved such an energy by about 0.04 eV on average (3 to 6% of the mean size), and by 0.2 eV at most. The lab check above isn't of these energies.", "sort": "an added atom", "distance_from_the_boundary's_plane_A": 0.09, "segregation_energy_eV": {"r²SCAN": -2.6, "PBEsol": -2.32, "RPBE": -2.23}}, "by_coverage": [{"guests_per_nm2": 1.19, "guests'_spacing_along_their_rows_and_between_those_A": [8.9, 9.4], "doubts": ["Some of these results are doubtful; see the notes after them."], "results": {"r²SCAN": {"specific_resistance_fOhm_m2": 1.01, "conductance_per_fOhm_m2": 0.5485, "perfect_crystal's_ballistic_conductance_per_fOhm_m2": 1.23, "percent_of_channels_reflected": 55.4, "program's_estimate_of_the_k_sum's_error_in_the_conductance_percent": 0.7}, "PBEsol": {"specific_resistance_fOhm_m2": 0.959, "conductance_per_fOhm_m2": 0.5723, "perfect_crystal's_ballistic_conductance_per_fOhm_m2": 1.27, "percent_of_channels_reflected": 54.9, "program's_estimate_of_the_k_sum's_error_in_the_conductance_percent": 0.7}, "LAK": {"specific_resistance_fOhm_m2": 1.07, "conductance_per_fOhm_m2": 0.5216, "perfect_crystal's_ballistic_conductance_per_fOhm_m2": 1.19, "percent_of_channels_reflected": 56.0, "program's_estimate_of_the_k_sum's_error_in_the_conductance_percent": 0.8}}, "clean_boundary's_specific_resistance_fOhm_m2": {"r²SCAN": 0.891, "PBEsol": 0.841, "LAK": 0.956}, "added_resistance_fOhm_m2": {"r²SCAN": 0.119, "PBEsol": 0.118, "LAK": 0.117}, "added_as_percent_of_the_clean": {"r²SCAN": 13, "PBEsol": 14, "LAK": 12}, "agreement": "All 3 methods with a value have it raise the resistance, by 12% to 14%.", "in_r²SCAN": {"guest's_neighbours_within_1.25_times_its_shortest_bonds_A": {"Mo": [2.35, 2.45, 2.45, 2.5, 2.5, 2.54, 2.75]}, "widening_over_the_clean_boundary_A": 0.14, "grains'_slide_from_the_start_A": 0.05, "largest_change_in_a_distance_under_3.5_A_from_the_start_A": 0.07, "guest's_Bader_charge_e": -0.9}, "notes_on_the_results": {"doubts": ["In PBEsol: the program didn't reach its target for the k-points."]}}, {"guests_per_nm2": 2.37, "guests'_spacing_along_their_rows_and_between_those_A": [5.2, 8.1], "doubts": ["Some of these results are doubtful; see the notes after them."], "results": {"r²SCAN": {"specific_resistance_fOhm_m2": 1.08, "conductance_per_fOhm_m2": 0.529, "perfect_crystal's_ballistic_conductance_per_fOhm_m2": 1.23, "percent_of_channels_reflected": 57.0, "program's_estimate_of_the_k_sum's_error_in_the_conductance_percent": 0.8}, "PBEsol": {"specific_resistance_fOhm_m2": 1.02, "conductance_per_fOhm_m2": 0.5515, "perfect_crystal's_ballistic_conductance_per_fOhm_m2": 1.27, "percent_of_channels_reflected": 56.5, "program's_estimate_of_the_k_sum's_error_in_the_conductance_percent": 0.7}, "LAK": {"specific_resistance_fOhm_m2": 1.15, "conductance_per_fOhm_m2": 0.5024, "perfect_crystal's_ballistic_conductance_per_fOhm_m2": 1.18, "percent_of_channels_reflected": 57.6, "program's_estimate_of_the_k_sum's_error_in_the_conductance_percent": 0.7}}, "clean_boundary's_specific_resistance_fOhm_m2": {"r²SCAN": 0.891, "PBEsol": 0.841, "LAK": 0.956}, "added_resistance_fOhm_m2": {"r²SCAN": 0.186, "PBEsol": 0.182, "LAK": 0.19}, "added_as_percent_of_the_clean": {"r²SCAN": 21, "PBEsol": 22, "LAK": 20}, "agreement": "All 3 methods with a value have it raise the resistance, by 20% to 22%.", "in_r²SCAN": {"guest's_neighbours_within_1.25_times_its_shortest_bonds_A": {"Mo": [2.35, 2.43, 2.45, 2.46, 2.54, 2.54, 2.82]}, "widening_over_the_clean_boundary_A": 0.27, "grains'_slide_from_the_start_A": 0.18, "largest_change_in_a_distance_under_3.5_A_from_the_start_A": 0.41, "guest's_Bader_charge_e": -0.9}, "notes_on_the_results": {"doubts": ["In LAK: the program didn't reach its target for the k-points."]}}, {"guests_per_nm2": 4.75, "guests'_spacing_along_their_rows_and_between_those_A": [4.5, 4.7], "doubts": ["Some of these results are doubtful; see the notes after them."], "results": {"r²SCAN": {"specific_resistance_fOhm_m2": 1.14, "conductance_per_fOhm_m2": 0.5115, "perfect_crystal's_ballistic_conductance_per_fOhm_m2": 1.23, "percent_of_channels_reflected": 58.4, "program's_estimate_of_the_k_sum's_error_in_the_conductance_percent": 0.8}, "PBEsol": {"specific_resistance_fOhm_m2": 1.09, "conductance_per_fOhm_m2": 0.5316, "perfect_crystal's_ballistic_conductance_per_fOhm_m2": 1.27, "percent_of_channels_reflected": 58.0, "program's_estimate_of_the_k_sum's_error_in_the_conductance_percent": 0.8}, "LAK": {"specific_resistance_fOhm_m2": 1.21, "conductance_per_fOhm_m2": 0.4867, "perfect_crystal's_ballistic_conductance_per_fOhm_m2": 1.19, "percent_of_channels_reflected": 58.9, "program's_estimate_of_the_k_sum's_error_in_the_conductance_percent": 0.8}}, "clean_boundary's_specific_resistance_fOhm_m2": {"r²SCAN": 0.891, "PBEsol": 0.841, "LAK": 0.956}, "added_resistance_fOhm_m2": {"r²SCAN": 0.251, "PBEsol": 0.25, "LAK": 0.255}, "added_as_percent_of_the_clean": {"r²SCAN": 28, "PBEsol": 30, "LAK": 27}, "agreement": "All 3 methods with a value have it raise the resistance, by 27% to 30%.", "in_r²SCAN": {"guest's_neighbours_within_1.25_times_its_shortest_bonds_A": {"Mo": [2.32, 2.33, 2.38, 2.4, 2.42]}, "widening_over_the_clean_boundary_A": 0.63, "grains'_slide_from_the_start_A": 0.73, "largest_change_in_a_distance_under_3.5_A_from_the_start_A": 1.25, "guest's_Bader_charge_e": -0.9}, "notes_on_the_results": {"doubts": ["From its start at the searched site the grains slid by 0.7 Å, and neighbours' distances changed by up to 1.2 Å. So the boundary has changed its form, and the added resistance includes that."]}}], "the_boundary": {"about": "In r²SCAN, for the clean boundary in the periodic bicrystal. A bond joins atoms within 3.8 Å. An atom is disturbed if its neighbours lie, as a root mean square, over a tenth of the shortest bond from their places in either grain.", "lattice_constants_A": [3.151, 3.151, 3.151], "energy_J_m2": 2.092, "excess_volume_A3_per_A2": 0.28, "repeat's_area_A2": 21.1, "the_boundary's_plane_is": "no mirror or glide plane", "disturbed_atoms_per_nm2": 28.5, "net_bonds_missing_per_nm2": 14.2, "shortest_distances_A": {"bicrystal": {"Mo–Mo": 2.55}, "bulk": {"Mo–Mo": 2.73}}}, "structure_at_4.75_guests_per_nm2": {"guest's_place_among_the_atoms_between_counted_from_0": 14, "repeat_in_the_plane_A": [[4.4559, 0.0, 0.0], [-2.2279, 4.7262, 0.0]], "lower_crystal": {"fills_the_heights_below_A": 3.956, "vectors_A": [[-4.4559, 0.0, 0.0], [-2.2279, -4.7262, 0.0], [2.2279, 2.1005, 0.7426]], "atoms_A": [["Mo", -1.11, 3.723, 6.555]]}, "atoms_between_A": [["Mo", 3.347, 2.144, 4.317], ["Mo", 1.119, 4.24, 5.063], ["Mo", 1.118, 1.615, 5.808], ["Mo", -1.11, 3.713, 6.557], ["Mo", 3.346, 1.089, 7.29], ["Mo", 1.117, 3.184, 8.038], ["Mo", 1.119, 0.558, 8.784], ["Mo", -1.108, 2.652, 9.528], ["Mo", 3.356, 0.037, 10.248], ["Mo", 1.119, 2.142, 11.012], ["Mo", -1.108, 4.264, 11.72], ["Mo", 3.398, 1.619, 12.504], ["Mo", 1.063, 3.745, 13.169], ["Mo", 1.137, 0.849, 14.02], ["Cl", 2.609, 2.657, 14.515], ["Mo", 3.599, 0.771, 15.667], ["Mo", -0.785, 3.488, 16.415], ["Mo", 1.387, 1.337, 17.126], ["Mo", 1.422, 3.952, 17.828], ["Mo", -0.812, 1.882, 18.584], ["Mo", -0.806, 4.52, 19.324], ["Mo", 1.42, 2.412, 20.079], ["Mo", 3.647, 0.3, 20.795], ["Mo", -0.807, 2.927, 21.557], ["Mo", 1.421, 0.824, 22.298], ["Mo", 1.421, 3.457, 23.044], ["Mo", 3.648, 1.358, 23.779]], "upper_crystal": {"fills_the_heights_above_A": 24.151, "vectors_A": [[4.4559, 0.0, 0.0], [2.2279, 4.7262, 0.0], [-2.2279, -2.1005, 0.7426]], "atoms_A": [["Mo", 3.648, 0.313, 20.809]]}}, "run_times": ["r²SCAN relaxation between two leads, in our DFT code, 2 runs (44 to 45 atoms): 60 to 135 s each on 16 vCPUs (AMD EPYC).", "r²SCAN relaxation of a bicrystal and its third vector, in our DFT code, 2 runs (144 to 145 atoms): 18 to 19 s each on one H200.", "r²SCAN relaxation between two leads, in our DFT code, 2 runs (89 to 177 atoms): 20 to 31 s each on one H200.", "r²SCAN transmission in our DFT code, 3 runs (67 to 265 atoms): 278 to 3,625 s each on one H200.", "PBEsol transmission in our DFT code, 3 runs (67 to 265 atoms): 185 to 653 s each on one H200.", "LAK transmission in our DFT code, 2 runs (133 to 265 atoms): 210 to 5,810 s each on one H200.", "r²SCAN transmission in our DFT code (66 atoms): 4,956 s on 32 vCPUs (AMD EPYC).", "PBEsol transmission in our DFT code (66 atoms): 2,853 s on 32 vCPUs (AMD EPYC).", "LAK transmission in our DFT code (66 atoms): 8,804 s on 32 vCPUs (AMD EPYC).", "r²SCAN relaxation of a bicrystal and its third vector, in our DFT code, 4 runs (36 to 73 atoms): 40 to 214 s each on 16 vCPUs (AMD EPYC).", "LAK transmission in our DFT code (67 atoms): 454 s on one H100."]}